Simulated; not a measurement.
{"formula": "TiTa(PO4)3", "space_group": "R3c", "property": "Seebeck coefficient against doping and temperature", "of": {"carriers": "holes"}, "method": {"name": "Boltzmann equation at a constant relaxation time, on HSE06's bands with spin–orbit coupling, as our own script fitted them to its levels and r²SCAN's", "program": "The DFT code and BoltzTraP2 26.3.1", "known_error": "In our only tests with gaps over 1 eV in r²SCAN, on three oxides and TiCoSb, whose gaps reach 2.2 eV, it fell short of all 14 measured coefficients, typically by a third."}, "notes": ["BoltzTraP2 interpolated the bands from 16 k-points that symmetry leaves distinct, and misses further points near the edges by about 3 meV.", "Each mass is that of one parabolic band with as many holes and the same conductivity or Seebeck coefficient.", "The values without an axis are for grains of all orientations side by side.", "While one sign of carrier conducts, the coefficient depends on how the relaxation time changes with energy, and not on its length. The second set of values has scattering in proportion to the density of states, which in doped crystals missed measurements by more, nearly always falling short, and sometimes had the wrong sign.", "Doping only moves the Fermi level in the static crystal's bands, which is crude at 10²¹ per cm³. Phonon drag and polarons are left out, and whether the crystal can be so doped or so heated isn't calculated.", "The remaining notes are on the crystal's structure and ground state.", "In a wide-gap oxide of Ti, V, Nb, Ta, Mo or W, the gap in r²SCAN is typically 0 to 15% below the measured edge of absorption, by our tests."], "caution": "Some of these results are doubtful; see the notes after them.", "structure": {"cell": {"a": 8.615, "c": 22.071}, "sites": [["Ti", "6a", 0, 0, 0.002], ["Ta", "6a", 0, 0, 0.2195], ["P", "18b", 0.0071, 0.2853, 0.1095], ["O", "18b", 0.0341, 0.1984, 0.054], ["O", "18b", 0.0286, 0.2011, 0.7679], ["O", "18b", 0.1656, 0.4698, 0.8327], ["O", "18b", 0.1692, 0.4693, 0.1195]], "relaxed_in": "r²SCAN", "starting_structure": "a calculated one from the Materials Project"}, "values": {"net_doping_per_cm3": [1e+18, 1e+19, 1e+20, 1e+21], "seebeck_coefficient_microvolt_per_K": {"300 K": [711, 514, 320, 138], "600 K": [782, 584, 385, 189], "900 K": [818, 620, 422, 224]}, "seebeck_coefficient_with_scattering_by_density_of_states_microvolt_per_K": {"300 K": [589, 392, 206, 85], "600 K": [726, 528, 332, 153], "900 K": [783, 584, 387, 195]}, "seebeck_coefficient_by_axis_microvolt_per_K": {"a": {"300 K": [699, 501, 308, 133], "600 K": [776, 578, 380, 184], "900 K": [814, 616, 418, 220]}, "c": {"300 K": [739, 541, 344, 147], "600 K": [792, 594, 395, 196], "900 K": [826, 627, 429, 230]}}, "conductivity_over_relaxation_time_1e18_per_ohm_m_s": {"300 K": [0.0052, 0.052, 0.51, 4.2], "600 K": [0.0032, 0.032, 0.32, 2.8], "900 K": [0.0023, 0.023, 0.23, 2.1]}, "conductivity_over_relaxation_time_by_axis_1e18_per_ohm_m_s": {"a": {"300 K": [0.0054, 0.054, 0.52, 4.0], "600 K": [0.0031, 0.031, 0.3, 2.7], "900 K": [0.0022, 0.022, 0.22, 2.0]}, "c": {"300 K": [0.0049, 0.049, 0.49, 4.5], "600 K": [0.0034, 0.034, 0.34, 3.1], "900 K": [0.0026, 0.026, 0.26, 2.4]}}, "fermi_level_below_the_valence_band_top_eV": {"300 K": [-0.14, -0.08, -0.02, 0.05], "600 K": [-0.36, -0.24, -0.12, 0.01], "900 K": [-0.6, -0.42, -0.24, -0.05]}, "conductivity_mass_in_electron_masses": {"300 K": [5.4, 5.4, 5.6, 6.8], "600 K": [8.8, 8.8, 8.9, 10], "900 K": [12, 12, 12, 13]}, "seebeck_mass_in_electron_masses": {"300 K": [5.4, 5.4, 5.5, 5.4], "600 K": [4.7, 4.7, 4.6, 4.3], "900 K": [4.1, 4.1, 4.1, 3.9]}, "highest_power_factor_over_relaxation_time_1e10_W_per_m_K2_s": {"300 K": 8.5, "600 K": 10, "900 K": 11}, "doping_at_that_power_factor_per_cm3": {"300 K": 6e+20, "600 K": 1e+21, "900 K": 1e+21}, "seebeck_coefficient_at_that_power_factor_microvolt_per_K": {"300 K": 180, "600 K": 192, "900 K": 224}, "gap_of_these_bands_eV": 4.74}, "ground_state": {"method": "r²SCAN", "program": "dft", "energy_above_hull_meV_per_atom": 0, "magnetic_order": "none"}, "notes_on_the_results": {"notes": ["The holes are so heavy that they may hop rather than move in bands, which the calculation assumes.", "The bands are r²SCAN's, corrected by a fit to HSE06's own levels at 18 k-points. Near the edges the fit misses a point that is left out of it by about 2 meV, on average.", "The bands have a gap of 4.74 eV, against a gap of 3.45 eV in r²SCAN with spin–orbit coupling.", "Within 0.3 eV of their top, the valence bands have maxima at Γ (one valley), at Γ (one valley, 0.06 eV lower), at Γ (one valley, 0.08 eV lower), at a point near k = (0.35, 0, 1.25) (6 valleys, 0.22 eV lower) and further off at other points. Here k is in the reciprocal axes of the conventional cell. Valleys with a barrier of under 15 meV between them count as one.", "The highest power factor is sought among the dopings of 10¹⁷ to 10²¹ per cm³ that give the coefficient the carriers' own sign, and leave the Fermi level within 0.5 eV of the gap. At 900 K it is still rising at one of those limits."]}, "run_times": {"this_property": ["r²SCAN+SOC single point with band energies, 3 runs (34 atoms, 25 k-points): from 28 s (bands at 4 k-points) to 56 s (bands at 24 k-points) on 16 vCPUs (Intel Xeon), summing to 2.2 min.", "Gaussian-process model of a hybrid's correction to the bands, 2 runs: 1 s each on 4 vCPUs (AMD EPYC).", "HSE06+SOC single point with band energies, 2 runs (34 atoms, 2×2×2 k-mesh, bands at 7 k-points, light settings): 5.4 to 6.3 min each on 32 vCPUs (Intel Xeon).", "BoltzTraP2, band interpolation and Boltzmann transport (34 atoms, 46 bands, 16 irreducible k-points): 8 s on 4 vCPUs (AMD EPYC).", "BoltzTraP2, band interpolation and search for valleys (34 atoms, 46 bands, 16 irreducible k-points): 2 s on 4 vCPUs (AMD EPYC).", "Together these used 6.8 vCPU-hours."]}}